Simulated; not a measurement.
{"formula": "Al2O3", "space_group": "R-3c", "property": "a dopant's or impurity's charge states, levels and formation energy", "of": {"defect": "Ce on Al's site"}, "series": ["Guests on Al's site in Al2O3 (R-3c)", "Ce on Al's site in different crystals"], "results": {"r²SCAN": {"method": {"name": "r²SCAN supercell at one k-point, searched from several starting structures in PBEsol, corrected for its size, and set against HSE06's band edges, with the energies of the states that are stable or nearly so from a larger supercell of 190 atoms", "program": "VASP 6.6.1 for the supercells and the alignment of the band edges, and our DFT code for the host's permittivities, gap in HSE06 and competing phases, with our own scripts for the search, the relaxations and the size correction", "known_error": "Levels of a 4f shell weren't checked against measurement. In r²SCAN, Eu's lay 1.1 and 2.9 eV nearer the valence band, in two crystals, than an empirical model of spectra puts them. Formation energies were checked only for 8 interstitial 3d metals in Si, and were 0.43 eV (16%) from measured ones on average, and mostly too low.", "formation_energies": "They are VASP's, all lowered by 0.06 eV, which is our DFT code's difference from it on single points at a charge of +1, each with its own elements. That is because VASP's PAW files here are lighter."}, "values": {"host_band_gap_in_HSE06_eV": 8.11, "stable_charges": [1, 0], "transition_levels": [{"charges": "+1/0", "above_valence_band_eV": 4.24, "below_conduction_band_eV": 3.87}], "formation_energy_with_fermi_level_at_valence_band_top_eV": {"+2": -0.68, "+1": -1.08, "0": 3.16, "-1": 11.62}, "formation_energy_with_fermi_level_in_mid_gap_eV": 2.98, "growth_for_these_energies": {"chemical_potentials_from_elements_at_0_K_eV": {"Ce": 0.0, "Al": 0.0}}, "unpaired_electrons": {"+1": 0, "0": 1}}, "bader_charges": {"method": "Bader's partition of r²SCAN's density in our DFT code, on VASP's structures and spins, in units of e. They are usually much smaller than formal charges.", "by_the_cell's_charge": {"+1": {"guest": 2.35, "atom_that_it_replaces": 2.6, "nearest_neighbours": [{"element": "O", "count": 6, "mean_charge": -1.57, "in_the_perfect_crystal": -1.73}]}, "0": {"guest": 2.02, "atom_that_it_replaces": 2.6, "nearest_neighbours": [{"element": "O", "count": 6, "mean_charge": -1.65, "in_the_perfect_crystal": -1.73}]}}}, "second_code": {"method": "Our DFT code repeated the stable states in r²SCAN as single points on VASP's structures and spins, with its own PAW files and its own energies of the elements. It then searched each for a lower electronic state, with the spin free and the atoms held. The structures, the band edges, any change in a larger supercell and any hydrogen-like estimate are taken from the first calculation, so those aren't checked.", "levels_above_valence_band": {"(+1/0)": {"VASP_eV": 4.24, "dft_eV": 4.23, "difference_as_percent_of_the_gap": 0.0}}, "formation_energy_from_the_elements_in_mid_gap": {"VASP_eV": 3.03, "dft_eV": 2.98, "difference_as_percent": -1.9}, "search_by_charge": {"+1": "It found no state more than 0.05 eV lower.", "0": "It found no state more than 0.05 eV lower."}}, "g0w0": {"method": "Our DFT code ran G₀W₀ from r²SCAN, without spin–orbit coupling, on the host's own cell, with a k-mesh of 3×3×3, and on the defect's closed shells, with the supercell's 80 sites and one k-point. A closed shell's quasiparticle gives the level with the atoms held, and our own code corrects that for the cell's size, taking its charge as a point. VASP's energy of the relaxation that follows is added where an electron leaves, and subtracted where one arrives. A level that takes several electrons at once is the mean of its steps. These levels weren't converged in the cell's size or checked against measurements, and a d or f level can depend strongly on the functional from which G₀W₀ starts.", "host's_gap_eV": 9.68, "levels": {"(+1/0)": {"r²SCAN's_level_as_percent_of_HSE06's_gap": 52, "G₀W₀'s_level_above_its_valence_band_eV": 4.38, "as_percent_of_its_gap": 45, "steps": [{"from_charge": 1, "to_charge": 0, "G₀W₀'s_level_with_the_atoms_held_eV": 5.46, "r²SCAN's_relaxation_energy_eV": 0.95, "change_in_a_larger_supercell_eV": -0.12}]}}}}, "HSE06": {"method": {"name": "HSE06 supercell at one k-point, with the atoms relaxed from where r²SCAN left them after a search in PBEsol, and also from where the other hybrid did, and corrected for its size, with r²SCAN's changes of energy in a larger supercell of 190 atoms", "program": "Our DFT code, after the semilocal runs in VASP 6.6.1, with our own scripts for the search, the relaxations and the size correction", "known_error": "Levels of a 4f shell weren't checked against measurement. In r²SCAN, Eu's lay 1.1 and 2.9 eV nearer the valence band, in two crystals, than an empirical model of spectra puts them."}, "values": {"host_band_gap_eV": 8.12, "stable_charges": [1, 0], "further_charges_may_be_stable": true, "transition_levels": [{"charges": "+1/0", "above_valence_band_eV": 3.85, "below_conduction_band_eV": 4.27}], "capture_of_a_carrier": {"charge_before": 1, "captures": "electron", "zero_phonon_line_eV": 4.27, "relaxation_energy_eV": 1.15, "mean_phonon_energy_meV": 96, "huang_rhys_factor": 12.0, "classical_barrier_to_nonradiative_capture_eV": 2.11, "emission_peak_if_radiative_eV": 3.12, "emission_width_at_300_K_eV": 0.8}}}, "DD-RSH-CAM": {"method": {"name": "DD-RSH-CAM supercell at one k-point, with the atoms relaxed from where r²SCAN left them after a search in PBEsol, and corrected for its size, with r²SCAN's changes of energy in a larger supercell of 190 atoms", "program": "Our DFT code, after the semilocal runs in VASP 6.6.1, with our own scripts for the search, the relaxations and the size correction", "known_error": "Levels of a 4f shell weren't checked against measurement. In r²SCAN, Eu's lay 1.1 and 2.9 eV nearer the valence band, in two crystals, than an empirical model of spectra puts them."}, "values": {"host_band_gap_eV": 9.99, "stable_charges": [1, 0], "further_charges_may_be_stable": true, "transition_levels": [{"charges": "+1/0", "above_valence_band_eV": 5.15, "below_conduction_band_eV": 4.84}], "capture_of_a_carrier": {"charge_before": 0, "captures": "hole", "zero_phonon_line_eV": 5.15, "relaxation_energy_eV": 1.16, "mean_phonon_energy_meV": 93, "huang_rhys_factor": 12.5, "classical_barrier_to_nonradiative_capture_eV": 3.42, "emission_peak_if_radiative_eV": 3.99, "emission_width_at_300_K_eV": 0.79}}}}, "formation_energy_from_the_elements_in_mid_gap": {"about": "The guest comes from its element at 0 K, and any atom that it replaces returns to its own, so no compound limits their chemical potentials. The Fermi level is in the middle of HSE06's gap, and each method has its own lowest charge there. The elements have r²SCAN's structures and magnetic orders in each method, but for weak moments and moves worth under 0.05 eV, and any change that r²SCAN found in a larger supercell is added in each. Unless it's noted otherwise, the r²SCAN and rev-vdW-DF2 values are VASP's, shifted by our DFT code's difference from it on single points in r²SCAN. The HSE06 value comes from the same code and supercells as its levels, with no dispersion forces. The rev-vdW-DF2 value comes from single points in VASP on r²SCAN's structures and spins, at each charge within 0.5 eV of the lowest in r²SCAN. HSE06's and rev-vdW-DF2's formation energies haven't been checked against measurements. The charge in mid-gap is +1 in r²SCAN, 0 in HSE06, +1 in rev-vdW-DF2. HSE06's value rests on elemental Ce, and a hybrid is poorly suited to a metal with partly filled d bands.", "r²SCAN": {"program": "VASP, shifted towards our DFT code", "charge": 1, "energy_eV": 2.98}, "HSE06": {"program": "our DFT code", "charge": 0, "energy_eV": 2.21, "by_charge_with_fermi_level_at_valence_band_top_eV": {"+1": -1.64, "0": 2.21}}, "rev-vdW-DF2": {"program": "VASP, shifted towards our DFT code", "charge": 1, "energy_eV": 3.2}, "agreement": {"on_the_sign": "they agree", "spread_eV": 0.99, "spread_as_percent_of_the_mean_size": 35}}, "explaining_quantities": {"about": "These are for the first supercell, and the charges that came out stable, except those whose energy is only an estimate. Each functional relaxes from the last one's structure, and stops once it's predicted to gain under 8 meV more (16 in r²SCAN, after its first step), so distances may be a few hundredths of an Å off its own minimum, or still the last one's. One k-point can split bonds that should be equal, by as much as 6% for a soft centre in a narrow gap, and so a splitting of that size doesn't show a real distortion. A guest's move off its site may be false too. Orbitals are Kohn–Sham ones at the supercell's one k-point, which misses the band edges, and count from that functional's own valence-band top with no correction for the cell's charge, so they aren't transition levels. The nearest atoms needn't all be bonded.", "host_band_edges_on_r²SCAN's_structure_with_the_mean_potentials_aligned": {"r²SCAN": {"valence_band_top_eV": 0.0, "conduction_band_bottom_eV": 7.15}, "HSE06": {"valence_band_top_eV": -0.88, "conduction_band_bottom_eV": 7.23}}, "host_static_permittivity_in_r²SCAN_principal_values": [9.4, 9.4, 11.4], "r²SCAN": {"moments_and_shares": "within VASP's atomic spheres", "nearest_atoms_of_the_replaced_atom_Å": {"O": [1.86, 1.86, 1.86, 1.97, 1.97, 1.97]}, "by_charge": {"+1": {"nearest_atoms_Å": {"O": [2.06, 2.06, 2.07, 2.36, 2.37, 2.37]}, "guest_off_its_site_Å": 0.43, "largest_move_of_a_host_atom_Å": 0.38, "the_cell's_moment_μB": 0, "highest_filled_orbital": {"eV": 0.1, "percent_on_the_guest": 12}, "lowest_empty_orbital": {"eV": 2.74, "percent_on_the_guest": 98}}, "0": {"nearest_atoms_Å": {"O": [2.12, 2.13, 2.14, 2.45, 2.46, 2.46]}, "guest_off_its_site_Å": 0.52, "largest_move_of_a_host_atom_Å": 0.45, "the_cell's_moment_μB": 1, "moment_on_the_guest_μB": 0.96, "highest_filled_orbital": {"eV": 5.13, "percent_on_the_guest": 98}, "lowest_empty_orbital": {"eV": 6.33, "percent_on_the_guest": 97}}}}, "HSE06": {"moments_and_shares": "Hirshfeld's and Voronoi's, in our DFT code", "nearest_atoms_of_the_replaced_atom_Å": {"O": [1.86, 1.86, 1.86, 1.97, 1.97, 1.97]}, "by_charge": {"+2": {"is_settled": false, "nearest_atoms_Å": {"O": [2.04, 2.05, 2.15, 2.31, 2.32, 2.35]}, "guest_off_its_site_Å": 0.43, "largest_move_of_a_host_atom_Å": 0.51, "the_cell's_moment_μB": 1, "moment_on_the_guest_μB": 0.03, "highest_filled_orbital": {"eV": -0.09, "percent_on_the_guest": 5}, "lowest_empty_orbital": {"eV": 1.8, "percent_on_the_guest": 6}}, "+1": {"nearest_atoms_Å": {"O": [2.04, 2.05, 2.06, 2.34, 2.34, 2.34]}, "guest_off_its_site_Å": 0.42, "largest_move_of_a_host_atom_Å": 0.36, "the_cell's_moment_μB": 0, "highest_filled_orbital": {"eV": 0.07, "percent_on_the_guest": 7}, "lowest_empty_orbital": {"eV": 4.73, "percent_on_the_guest": 94}}, "0": {"nearest_atoms_Å": {"O": [2.11, 2.11, 2.12, 2.44, 2.44, 2.44]}, "guest_off_its_site_Å": 0.51, "largest_move_of_a_host_atom_Å": 0.44, "the_cell's_moment_μB": 1, "moment_on_the_guest_μB": 0.97, "highest_filled_orbital": {"eV": 4.24, "percent_on_the_guest": 94}, "lowest_empty_orbital": {"eV": 8.73, "percent_on_the_guest": 70}}}}, "DD-RSH-CAM": {"moments_and_shares": "Hirshfeld's and Voronoi's, in our DFT code", "nearest_atoms_of_the_replaced_atom_Å": {"O": [1.86, 1.86, 1.86, 1.97, 1.97, 1.97]}, "by_charge": {"+2": {"is_settled": false, "nearest_atoms_Å": {"O": [2.04, 2.06, 2.13, 2.32, 2.33, 2.37]}, "guest_off_its_site_Å": 0.44, "largest_move_of_a_host_atom_Å": 0.49, "the_cell's_moment_μB": 1, "moment_on_the_guest_μB": 0.01, "highest_filled_orbital": {"eV": -0.1, "percent_on_the_guest": 4}, "lowest_empty_orbital": {"eV": 4.66, "percent_on_the_guest": 2}}, "+1": {"nearest_atoms_Å": {"O": [2.05, 2.05, 2.05, 2.35, 2.35, 2.35]}, "guest_off_its_site_Å": 0.43, "largest_move_of_a_host_atom_Å": 0.35, "the_cell's_moment_μB": 0, "highest_filled_orbital": {"eV": 0.0, "percent_on_the_guest": 5}, "lowest_empty_orbital": {"eV": 8.18, "percent_on_the_guest": 90}}, "0": {"nearest_atoms_Å": {"O": [2.12, 2.12, 2.12, 2.45, 2.46, 2.46]}, "guest_off_its_site_Å": 0.52, "largest_move_of_a_host_atom_Å": 0.44, "the_cell's_moment_μB": 1, "moment_on_the_guest_μB": 0.98, "highest_filled_orbital": {"eV": 3.02, "percent_on_the_guest": 94}, "lowest_empty_orbital": {"eV": 11.06, "percent_on_the_guest": 2}}}}}, "structure": {"host": {"relaxed_in": "r²SCAN", "relaxed_by": "our DFT code", "cell": {"a": 4.759, "c": 12.996}, "sites": [["Al", "12c", 0, 0, 0.1481], ["O", "18e", 0.3064, 0, 0.25]], "starting_structure": "a measured one from the Crystallography Open Database"}, "defect_in_r²SCAN": {"supercell_vectors_Å": [[-4.759, -8.244, 0.0], [-9.519, 0.0, 0.0], [-4.759, -2.748, -8.664]], "the_16_nearest_atoms_from_the_guest_by_charge_Å": {"+1": [["O", 0.93, -1.79, -0.42], ["O", 1.08, 1.71, -0.42], ["O", -2.03, 0.09, -0.42], ["O", 1.52, 0.06, 1.81], ["O", -0.72, -1.35, 1.81], ["O", -0.82, 1.29, 1.8], ["O", 1.6, -0.09, -2.46], ["O", -0.89, -1.34, -2.46], ["O", -0.73, 1.44, -2.46], ["Al", 2.45, 1.45, 0.96], ["Al", 0.02, -2.85, 0.96], ["Al", -2.49, 1.41, 0.97], ["Al", -0.01, 0.0, 3.04], ["O", 3.06, 0.13, -0.39], ["O", -1.43, -2.71, -0.39], ["O", -1.65, 2.6, -0.39]], "0": [["O", 1.13, 1.76, -0.34], ["O", -2.1, 0.09, -0.34], ["O", 0.97, -1.87, -0.34], ["O", -0.82, 1.3, 1.91], ["O", 1.54, 0.05, 1.91], ["O", -0.72, -1.37, 1.91], ["O", -0.72, 1.43, -2.38], ["O", 1.61, -0.11, -2.38], ["O", -0.89, -1.35, -2.37], ["Al", -2.46, 1.38, 1.04], ["Al", 2.43, 1.43, 1.04], ["Al", 0.03, -2.83, 1.04], ["Al", 0.0, -0.01, 3.08], ["O", -1.64, 2.6, -0.31], ["Al", -0.01, 2.85, -1.2], ["O", 3.07, 0.12, -0.31]]}}}, "notes": {"on all the methods": ["Charges from +2 to −1 were calculated, in a supercell of 80 atoms whose images lie 9.5 Å apart. There, at one mean-value k-point, away from Γ, VASP relaxed 31 defect structures with PBEsol, and then, with r²SCAN, the best at each charge that the defect held. A relaxation stops, often at its first step in the second functional, once it is predicted to gain under 4 meV more in the first or 8 meV in the second (16 after its first step), and that gain is counted. One that runs out of steps may have up to 50 meV left. The size correction (after Kumagai and Oba) uses a static permittivity of 9.4 to 11.4 by axis. Of the structures in PBEsol, 16 began from random distortions, at charges of +2, +1, 0 and −1. Where PBEsol left other forms near the best there, the lowest few were relaxed in r²SCAN too. That stage found no clearly lower state that is counted.", "Only the nearest neighbours are listed, so longer bonds may be left out.", "Every value leaves out spin–orbit coupling, which in r²SCAN hardly changes the host's gap.", "The host was relaxed with its symmetry kept. On a coarser k-mesh that both codes took, VASP's gap with the supercell's PAW files differs from our DFT code's in HSE06 by −0.025 eV (−0.3%), and in DD-RSH-CAM by −0.117 eV (−1.2%). The conduction-band bottom is set by our DFT code's gap, so depths below it from VASP's cells would change by as much against VASP's own.", "DD-RSH-CAM's share of exact exchange comes from the electronic permittivity in r²SCAN, and wasn't made self-consistent. Fitted to the screening in the random-phase approximation on r²SCAN's bands, its inverse range is 1.56 Å⁻¹.", "The search can still miss a lower structure. In 91 settled defects of a random sample, twelve further random starting structures at each charge that they held lowered the least energy at some Fermi level by over 0.1 eV in 11, in r²SCAN's first supercell. The median of those falls was 0.4 eV (17% of the gap), and the largest 1.9 eV. Counting unstable charges too, 27 of 424 states fell by over 0.1 eV. This record's values include no such further random structures.", "To scale any error here, 0.1 eV is 1.2% of this crystal's gap in HSE06. The tests and other runs of ours that the methods' notes cite mostly used earlier builds of the programs."], "on r²SCAN": ["Aligned by the mean electrostatic potential, HSE06's valence-band top lies 0.88 eV below r²SCAN's, and its conduction-band bottom 0.07 eV above r²SCAN's, whose gap is 7.15 eV with the supercell's settings. Unless it is said below, a deep level stays put while those edges move, so its depth changes by that edge's shift.", "With r²SCAN, VASP also relaxed the states that are stable or nearly so in a larger supercell, of 190 atoms whose images lie 12.7 Å apart, and corrected them likewise. That changed their energies by −0.04 eV at +1 and −0.17 eV at 0. The results include those changes, while the structures and the relaxation that follows a capture are the first cell's. Any other charge takes the change of the nearest one that was repeated. Counting from the valence-band top, the first cell alone gave (+1/0) at 4.36 eV. A still larger cell might move (+1/0) by up to as much again, either way.", "No negative state was found to be stable in the gap (though the crossing (0/−1) lies only 0.35 eV inside the conduction band).", "At a charge of +1, it has 6 O at 2.06 to 2.37 Å, where Al had 6 O at 1.86 to 1.97 Å, and lies 0.4 Å off the site. At a charge of 0, with one unpaired electron and 97% of the atoms' spin on one Ce, it has 6 O at 2.12 to 2.46 Å, where Al had 6 O at 1.86 to 1.97 Å, and lies 0.5 Å off the site.", "Of that relaxation, 0.46 eV is the correction for the cell's size, mostly for the ions' polarisation beyond it. The motion and its forces are only those within the cell. By the forces that set off that motion, the phonons' mean energy is 88 meV, and so the Huang–Rhys factor is 11. That makes the band 0.70 eV wide at half its height in the cold, and 0.72 eV at 300 K. The two states' parabolas cross 2.6 eV up, which is the classical barrier to capture without light. Any error in HSE06's gap passes into these energies. Stiff modes rule the phonons' mean energy, so the Huang–Rhys factor is a lower bound. This isn't the light of a transition within Ce's own d or f shells, which wasn't calculated. The hole is taken from its band's edge, though by this method it first traps itself in this crystal, by 0.80 eV, which would lower the zero-phonon line by as much. In our tests of an earlier version of this method in GaN, emission peaks were 0.15 to 0.9 eV too low, or 4 to 26% of its gap.", "Where Ce has a partly filled d or f shell, its levels are less sure, since r²SCAN misplaces such a shell. Spin–orbit coupling is left out, though it is strong in the f shell of Ce.", "At a charge of +2, where it isn't stable, the last carriers may be the band's own, which only so small a cell holds near the defect. HSE06 often makes so wide a gap too narrow, by a few tenths of an eV or, in the widest, by over 2 eV, so levels may lie further from one edge or both than is given, and one just inside the true gap may be missed. The edges' error also passes into the formation energies of charged states, and of those with a shallow or localised carrier.", "The formation energies count from the elements at 0 K, and not from a real growth, since a compound that limits that is held out so that predictions can be checked on it. So they don't tell how readily the defect forms, and may be below zero."], "on HSE06": ["Our DFT code then relaxed the perfect cell and five of the defect's structures in HSE06, on the same lattice. The perfect cell's atoms hardly moved. The valence-band top and the gap of 8.12 eV are HSE06's by our DFT code for the crystal's own cell, whose atoms were relaxed likewise, but on a k-mesh and with its symmetry kept. That widened the gap by 0.01 eV.", "At a charge of +2 the last holes include some on the host's atoms, up to 4.1 Å from the guest. Their level of 0.10 eV is hardly deeper, if at all, than that of a hole in the perfect crystal, which we estimate at 0.25 eV. So that charge isn't counted. Whether a charge more positive than +1 is stable isn't known.", "At each structure's end our DFT code searched for a lower electronic state, with the net spin free. The atoms were held in that search, so it can miss a state that is lower only once they have moved. For the states that count it found none more than 0.03 eV lower.", "At a charge of −1 the defect was also relaxed from the structure and spin that it has in DD-RSH-CAM, which gave no clearly lower state that it holds tightly.", "With r²SCAN, VASP also relaxed the states that are stable or nearly so in a larger supercell, of 190 atoms whose images lie 12.7 Å apart, and corrected them likewise. That changed their energies by −0.04 eV at +1 and −0.17 eV at 0. HSE06 wasn't run in that cell, and its energies at those charges are given the same changes. A still larger cell might move a level by up to as much again, either way. Any other charge takes the change of the nearest one that was repeated.", "As the Fermi level rises through the gap, the defect's charge seems to go from +2 to +1, then 0. (+2/+1) isn't settled, and came out 0.10 eV above the valence-band top and 8.02 eV below the conduction-band bottom. (+1/0) lies 3.85 eV above the valence-band top and 4.27 eV below the conduction-band bottom. No negative state was found to be stable in the gap.", "At a charge of +1, it has 6 O at 2.04 to 2.34 Å, where Al had 6 O at 1.86 to 1.97 Å, and lies 0.4 Å off the site. At a charge of +2, with one unpaired electron and 79% of the atoms' spin on two O, it has 6 O at 2.04 to 2.35 Å, where Al had 6 O at 1.86 to 1.97 Å, and lies 0.4 Å off the site. At a charge of 0, with one unpaired electron and 97% of the atoms' spin on one Ce, it has 6 O at 2.11 to 2.44 Å, where Al had 6 O at 1.86 to 1.97 Å, and lies 0.5 Å off the site.", "The defect's own relaxation in HSE06 gained 0.20 eV at +2, 0.03 eV at +1, 0.02 eV at 0 and 0.02 eV at −1.", "At a charge of +1 the defect can capture an electron from the conduction-band bottom, which frees 4.27 eV. The atoms then move, by 1.3 amu^½ Å in mass-weighted distance, and give 1.15 eV to phonons, so the emission peaks at 3.12 eV. Of that relaxation, 0.50 eV is the correction for the cell's size, mostly for the ions' polarisation beyond it. The motion and its forces are only those within the cell. By the forces that set off that motion, the phonons' mean energy is 96 meV, and so the Huang–Rhys factor is 12. That makes the band 0.78 eV wide at half its height in the cold, and 0.80 eV at 300 K. The two states' parabolas cross 2.1 eV up, which is the classical barrier to capture without light. Any error in HSE06's gap passes into these energies. Stiff modes rule the phonons' mean energy, so the Huang–Rhys factor is a lower bound. This isn't the light of a transition within Ce's own d or f shells, which wasn't calculated. This hybrid's light, as it's calculated here, wasn't checked against measurement.", "Where Ce has a partly filled d or f shell, its levels are less sure, since its starting structures and spins come from semilocal functionals, and a hybrid too can misplace such a shell. Spin–orbit coupling is left out, though it is strong in the f shell of Ce. That near the valence-band top, and at so high a charge, (+2/+1) may not lie in the gap at all, given the error of the correction for the cell's size.", "HSE06 often makes so wide a gap too narrow, by a few tenths of an eV or, in the widest, by over 2 eV, so levels may lie further from one edge or both than is given, and one just inside the true gap may be missed.", "The search can miss holes that are trapped on separate anions, and the hybrid was given a further start for them only where its notes say so, on one choice of atoms. So a state with several holes may lie lower than any here, by some tenths of an eV or more, which would move or add levels on the valence band's side."], "on DD-RSH-CAM": ["Our DFT code then relaxed the perfect cell and four of the defect's structures in DD-RSH-CAM, on the same lattice. The perfect cell's atoms hardly moved. The valence-band top and the gap of 9.99 eV are DD-RSH-CAM's by our DFT code for the crystal's own cell, whose atoms were relaxed likewise, but on a k-mesh and with its symmetry kept. That widened the gap by 0.01 eV. DD-RSH-CAM's share of exact exchange falls from 100% at short range to 32% at long range, which is the inverse of the crystal's electronic permittivity, and is half way between at 0.3 Å.", "At a charge of +2 the last holes include some on the host's atoms, up to 4.2 Å from the guest. Their level of 1.46 eV is hardly deeper, if at all, than that of a hole in the perfect crystal, which we estimate at 1.51 eV. So that charge isn't counted. Whether a charge more positive than +1 is stable isn't known.", "At each structure's end our DFT code searched for a lower electronic state, with the net spin free. The atoms were held in that search, so it can miss a state that is lower only once they have moved. For the states that count it found none more than 0.03 eV lower.", "With r²SCAN, VASP also relaxed the states that are stable or nearly so in a larger supercell, of 190 atoms whose images lie 12.7 Å apart, and corrected them likewise. That changed their energies by −0.04 eV at +1 and −0.17 eV at 0. DD-RSH-CAM wasn't run in that cell, and its energies at those charges are given the same changes. A still larger cell might move a level by up to as much again, either way. Any other charge takes the change of the nearest one that was repeated.", "As the Fermi level rises through the gap, the defect's charge seems to go from +2 to +1, then 0. (+2/+1) isn't settled, and came out 1.46 eV above the valence-band top and 8.53 eV below the conduction-band bottom. (+1/0) lies 5.15 eV above the valence-band top and 4.84 eV below the conduction-band bottom. No negative state was found to be stable in the gap (though the crossing (0/−1) lies only 0.17 eV inside the conduction band).", "That puts (+1/0) 3.87 eV below HSE06's conduction-band bottom.", "At a charge of +1, it has 6 O at 2.05 to 2.35 Å, where Al had 6 O at 1.86 to 1.97 Å, and lies 0.4 Å off the site. At a charge of +2, with one unpaired electron and 76% of the atoms' spin on one O, it has 6 O at 2.04 to 2.37 Å, where Al had 6 O at 1.86 to 1.97 Å, and lies 0.4 Å off the site. At a charge of 0, with one unpaired electron and 98% of the atoms' spin on one Ce, it has 6 O at 2.12 to 2.46 Å, where Al had 6 O at 1.86 to 1.97 Å, and lies 0.5 Å off the site.", "The defect's own relaxation in DD-RSH-CAM gained 0.63 eV at +2, 0.05 eV at +1, 0.03 eV at 0 and 0.49 eV at −1.", "At a charge of 0 the defect can capture a hole from the valence-band top, which frees 5.15 eV. The atoms then move, by 1.3 amu^½ Å in mass-weighted distance, and give 1.16 eV to phonons, so the emission peaks at 3.99 eV. Of that relaxation, 0.48 eV is the correction for the cell's size, mostly for the ions' polarisation beyond it. The motion and its forces are only those within the cell. By the forces that set off that motion, the phonons' mean energy is 93 meV, and so the Huang–Rhys factor is 13. That makes the band 0.77 eV wide at half its height in the cold, and 0.79 eV at 300 K. The two states' parabolas cross 3.4 eV up, which is the classical barrier to capture without light. Any error in DD-RSH-CAM's gap passes into these energies. Stiff modes rule the phonons' mean energy, so the Huang–Rhys factor is a lower bound. This isn't the light of a transition within Ce's own d or f shells, which wasn't calculated. This hybrid's light, as it's calculated here, wasn't checked against measurement.", "Where Ce has a partly filled d or f shell, its levels are less sure, since its starting structures and spins come from semilocal functionals, and a hybrid too can misplace such a shell. Spin–orbit coupling is left out, though it is strong in the f shell of Ce.", "In our tests on oxides of Zn, Cd or main-group metals, DD-RSH-CAM's gap was usually wider than the measured one, in nine of them by 0.7 eV on average. So this gap may be too wide, and levels may lie nearer one edge or both than is given.", "The search can miss holes that are trapped on separate anions, and the hybrid was given a further start for them only where its notes say so, on one choice of atoms. So a state with several holes may lie lower than any here, by some tenths of an eV or more, which would move or add levels on the valence band's side."]}, "run_times": ["HSE06 single point, with a search for lower states, in our DFT code (80 atoms): 145 s on 8 vCPUs (AMD EPYC).", "HSE06 relaxation, with a search for lower states, in our DFT code, 5 runs (80 atoms): 60 to 1,799 s each on 8 vCPUs (AMD EPYC).", "HSE06 band edges of the host in our DFT code (10 atoms): 10 s on 16 vCPUs (AMD EPYC).", "HSE06 relaxation of the host's own cell in our DFT code (10 atoms): 27 s on 8 vCPUs (Intel Xeon).", "HSE06 band edges of the host in our DFT code (10 atoms): 23 s on 8 vCPUs (AMD EPYC).", "DD-RSH-CAM single point, with a search for lower states, in our DFT code (80 atoms): 190 s on 8 vCPUs (AMD EPYC).", "DD-RSH-CAM relaxation, with a search for lower states, in our DFT code, 5 runs (80 atoms): 142 to 7,077 s each on 8 vCPUs (AMD EPYC).", "DD-RSH-CAM band edges of the host in our DFT code (10 atoms): 16 s on 16 vCPUs (AMD EPYC).", "DD-RSH-CAM relaxation of the host's own cell in our DFT code (10 atoms): 128 s on 8 vCPUs (Intel Xeon).", "DD-RSH-CAM band edges of the host in our DFT code (10 atoms): 110 s on 8 vCPUs (Intel Xeon).", "HSE06 relaxation, with a search for lower states, in our DFT code (80 atoms): 44 s on one H200.", "HSE06 single point, with a search for lower states, in our DFT code (80 atoms): 19 s on one H200.", "DD-RSH-CAM single point, with a search for lower states, in our DFT code (80 atoms): 13 s on one H200.", "HSE06 single point of a reference in our DFT code, 2 runs (1 atoms): 11 to 25 s each on 8 vCPUs (AMD EPYC).", "r²SCAN single point, with a search for lower states, in our DFT code, 3 runs (80 atoms): 42 to 84 s each on 8 vCPUs (Intel Xeon).", "r²SCAN single point of a reference in our DFT code, 2 runs (1 atoms): 3 s each on 8 vCPUs (AMD EPYC).", "G₀W₀ of the host in our DFT code (10 atoms): 29 s on 16 vCPUs (Intel Xeon).", "G₀W₀ of a doped supercell in our DFT code (80 atoms): 48 s on 16 vCPUs (AMD EPYC)."]}